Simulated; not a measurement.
{"formula": "Tl3YbS3", "space_group": "P2_1/m", "property": "effective masses", "method": {"name": "r²SCAN+rVV10 without spin–orbit coupling or phonons, as the bare bands' conductivity masses, averaged over each edge's carriers at 300 K", "program": "The DFT code and BoltzTraP2 26.3.1", "known_error": "Our tests don't cover masses that fail their checks, or that are from a gap under 0.1 eV."}, "notes": ["Carrier masses, by BoltzTraP2 on the DFT code's bands in r²SCAN+rVV10 without spin–orbit coupling, whose gap is 0.07 eV. They are averaged over the carriers in all of a band edge's valleys at 300 K, with one relaxation time, and over magnetic domains. The figures in these notes are only a guide, and aren't given as values.", "Values are capped at 50 mₑ. A heavier mass is only rough, and the interpolation's noise can make it far too light.", "The remaining notes are on the crystal's structure and ground state.", "r²SCAN binds trivalent Yb too weakly, by about 0.6 eV for each Yb atom beyond its usual error, and divalent YbCl₂ by 0.4, in our tests against measurement. It also puts Yb's filled 4f levels too high, which narrows the gap of a compound of divalent Yb or closes it.", "Beside the open 4f shell of trivalent Ce, Eu or Yb, the gap in r²SCAN+rVV10 usually opens at the 4f levels, and was 4 to 8 times too narrow in our tests on five oxides.", "r²SCAN+rVV10 can choose the wrong magnetic order, or give one to a crystal that really has none."], "caution": "Some of these results are doubtful; see the notes after them.", "structure": {"cell": {"a": 8.409, "b": 3.998, "c": 11.589, "beta": 95.8}, "sites": [["Tl", "2e", 0.1097, 0.25, 0.3554], ["Tl", "2e", 0.1661, 0.25, 0.8591], ["Tl", "2e", 0.6618, 0.25, 0.8809], ["Yb", "2e", 0.6123, 0.25, 0.3831], ["S", "2e", 0.171, 0.25, 0.6063], ["S", "2e", 0.5867, 0.25, 0.1493], ["S", "2e", 0.6052, 0.25, 0.6161]], "relaxed_in": "r²SCAN+rVV10", "starting_structure": "a guess, made by putting other elements into another crystal's structure, and relaxing or resizing it with learned potentials"}, "values": {"electron_mass_mₑ": null, "hole_mass_mₑ": null}, "ground_state": {"method": "r²SCAN+rVV10", "program": "dft", "energy_above_hull_meV_per_atom": 1, "magnetic_order": "antiferromagnetic"}, "notes_on_the_results": {"notes": ["Electrons: 7.10 mₑ along a, 8.14 along b and 57 normal to the ab plane, with a harmonic mean of 10.7. Their density-of-states mass, with all bands and valleys, is 9.39 mₑ. At the edge's own wavevector, the next band of its spin lies 0.11 eV higher. Among the states within 0.1 eV of the edge, that vertical distance is no smaller.", "Holes: 1.17 mₑ along b, 1.32 at 6° from a and 3.70 at 6° from the normal to the ab plane, with a harmonic mean of 1.59. Their density-of-states mass, with all bands and valleys, is 2.53 mₑ. At the edge's own wavevector, the next band of its spin lies 0.09 eV lower. Among the states within 0.1 eV of the edge, that vertical distance falls to zero.", "The magnetic cell is twice as large as the crystal's primitive cell. That folds the bands, so the next band can be the same one, brought from another wavevector.", "With a gap under 0.1 eV the masses are unsure, since a slight error in the levels could close it, or change a light mass greatly.", "The remaining notes are on the crystal's structure and ground state.", "The ground state's band edges weren't searched for again with spin–orbit coupling, so its gap with that may be too wide."]}, "run_times": {"this_property": ["r²SCAN+rVV10 single point with band energies, 9 runs (28 atoms, 120 k-points, spin-polarised): from 48 s (bands at 1 k-point) to 4.0 min (bands at 271 k-points) on 16 vCPUs (AMD EPYC), summing to 22 min.", "BoltzTraP2, band interpolation and Boltzmann transport (28 atoms, 16 bands, 745 irreducible k-points): 24 s on 4 vCPUs (AMD EPYC).", "Together these used 5.9 vCPU-hours."]}}